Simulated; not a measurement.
{"formula": "CrPd3Au", "space_group": "C2/c", "property": "magnetic ground state among collinear orders", "method": {"name": "r²SCAN", "program": "dft", "known_error": "On metals of V to Ni other than oxides and halides in our tests, it told rightly whether a magnet has a net moment or is an antiferromagnet in 82 of 96, made strong magnets' net moments 14% too large on average, and gave moments to 13 of 22 that have no magnetic order. Its competing phases and elements may have used any of our builds. Put on one zero, their energies agreed within 0.13 meV per atom in nine of ten, but about one magnetic run in fifty ended in another state."}, "notes": ["The moments are spins alone, and a site's is that within a sphere whose radius is about 0.4 of its atom's shortest bond.", "A label such as Pd1 counts that element's sites, in the structure's order.", "The values with spin–orbit coupling rest on a further run, with no atom moved and the spins started along c. All the others leave it out.", "r²SCAN puts the magnetic metals Cr, Fe and Co too low in energy beside many of their compounds, so one that has been made can seem unstable, most of all where that element is among its competing phases.", "Plain r²SCAN's moments in the antiferromagnetic metals that we tested were about right where the measured ones are large, but 1 to 2 μB too high where those are about 2 μB or less. Plain r²SCAN also gives moments, small or large, to many metals that have no magnetic order."], "caution": "Some of these results are doubtful; see the notes after them.", "values": {"magnetic_order": "antiferromagnetic", "kind_of_order_is_decided_in_this_method": true, "net_moment_μB_per_formula_unit": 0.0, "site_moments_μB": {"Cr": [3.47, -3.47], "Pd1": [0.09, -0.09, 0.03, -0.03]}, "with_spin_orbit": {"sizes_of_spin_moments_μB": {"Cr": 3.46}}, "without_it_on_the_same_k_points": {"sizes_of_spin_moments_μB": {"Cr": 3.47}}, "list_of_orders": [{"order": "the ground state's order (spins opposed in all of the Cr–Cr pairs at 4.04 Å, 7/12 at 4.80 Å and half at 4.83 Å)", "energy_meV_per_magnetic_atom": -114}, {"order": "spins opposed in all of the Cr–Cr pairs at 4.04 Å, 5/6 at 4.80 Å and none at 4.83 Å", "energy_meV_per_magnetic_atom": -110}, {"order": "spins opposed in all of the Cr–Cr pairs at 4.04 Å, 1/3 at 4.80 Å and all at 4.83 Å", "energy_meV_per_magnetic_atom": -109}, {"order": "spins opposed in half of the Cr–Cr pairs at 4.04 Å, 7/12 at 4.80 Å and all at 4.83 Å", "energy_meV_per_magnetic_atom": -103}, {"order": "parallel spins", "energy_meV_per_magnetic_atom": 0}]}, "structure": {"cell": {"a": 4.819, "b": 13.966, "c": 4.82, "beta": 108.9}, "sites": [["Cr", "4e", 0, 0.1479, 0.25], ["Pd", "4e", 0, 0.5513, 0.25], ["Pd", "4e", 0, 0.75, 0.25], ["Pd", "4e", 0, 0.9499, 0.25], ["Au", "4e", 0, 0.3497, 0.25]], "relaxed_in": "r²SCAN", "starting_structure": "a calculated one from the Alexandria database"}, "ground_state": {"method": "r²SCAN", "program": "dft", "energy_above_hull_meV_per_atom": 15}, "notes_on_the_results": {"notes": ["By their coarse meshes of k-points, the list's energies can be several meV off.", "Spins are opposed in all of the Cr–Cr pairs at 4.00 Å and in 3/4 at 4.78 Å.", "This is the lowest state found from 12 collinear starts. The list's distances and energies, per Cr, are from rougher runs with fewer k-points, on the structure relaxed from parallel spins. With the two compared states relaxed and with the full k-points, this state lies 121 meV per Cr below parallel spins. The list leaves out further states, from −99 up.", "By our own fit to the orders' energies, the couplings compete. So a non-collinear order, which this search leaves out, may be lower."]}}